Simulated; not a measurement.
{"property": "XPS core-level shifts at a defect", "host": "wurtzite GaN", "formula": "GaN", "space_group": "P6_3mc", "defect": "In on a site of Ga next to an interstitial Ga", "symbol": "In_Ga–Ga_i(+3)", "charge": 3, "series": ["Core-level shifts of In in wurtzite GaN", "Core-level shifts of the host's atoms around a guest on a site of Ga next to an interstitial Ga in wurtzite GaN"], "method": "Every value is calculated by DFT, and not measured, in the plane-wave PAW program VASP 6.6.1. The cell has 156 sites, on a lattice from r²SCAN in our DFT code, with one mean-value k-point, a cutoff of 410 eV, a finer grid for the density than usual and the PAW files Ga_d_GW, In_d and N. The start is the lowest state of this charge in an earlier search of many sites, shapes and spins, in r²SCAN and HSE06. Its relaxation is in the meta-GGA r²SCAN, as a closed shell. That state's bonds, charges and core levels are used to choose at most three atoms, within 5.5 Å of the defect. On that structure, r²SCAN, the screened hybrid HSE06 and the GGA PBEsol give each one's binding energy as the difference of two total energies (ΔSCF), without and with a whole core hole. Its electron leaves the cell, the valence electrons relax, and the atoms and the other core electrons are held. The hole has no spin, and there is no spin–orbit coupling. Such an energy holds a constant of the PAW file, so only its shift is given, from a reference in the same supercell. Our own code aligns each cell with the perfect one by its far atoms' core levels, and takes out the potential of a charged defect's images, as Kumagai and Oba's point charges (Phys. Rev. B 89, 195205) in the crystal's calculated static permittivity. Bader charges are from critic2, with the smooth valence density summed in the whole density's basins, so they can differ from all-electron ones. The warm-ups start from neutral atoms' density, which in a charged cell draws a harmless warning from VASP's mixer (BRMIX).", "definitions": "A positive shift is to a higher binding energy. It's that between two peaks of one sample, with one Fermi level, in the limit of few defects. A defect that moves the Fermi level also moves all the peaks together, which isn't counted. A charged defect's own potential is counted, with no screening by free carriers or by a nearby defect of the other sign. The initial-state part is from the Kohn–Sham core level in the ground state, and the screening part is the rest, which is negative where the electrons screen the hole better than at the reference. The final state is the one that an SCF with a closed shell reached, and there are no satellites, widths or intensities. Few atoms lie beside a dilute defect, so a shift doesn't show that its peak could be seen. A small v is a vacancy.", "lab_check": "This method missed its lab check, whose mark was a mean miss of 25%. On 36 shifts of a host's atom with one or two known bonds changed, r²SCAN's mean miss was 0.63 eV, or 56% of the measured shifts' mean size (59% in HSE06 and 52% in PBEsol). Of the 34 that were measured at 0.3 eV or more, it gave 33 the right sign and 1 almost no shift, but it gave the smaller shift of Si–H in silicon the wrong sign. All are lines of O, C, Si, Ge or As, so no metal's line was checked, and none was measured at a lone defect in a bulk crystal. They are of the same bond at a surface, at an interface or in a film, where its strain, screening and charge differ. Our shift was too large in 13 of the 14 where our defect was charged (mostly O–H), and too small in 15 of the 22 where it was neutral. On 6 shifts between two forms of a guest, mostly in heavily doped or implanted samples, r²SCAN's mean miss was 2.55 eV (89%), with every sign right. Most of that miss is from two shifts in SiO₂ between forms of opposite charge, which it made about 2.5 times too large.", "known_error": "In our tests in r²SCAN, a cell about twice as large moved 35 shifts at 16 charged defects by a mean 0.02 eV (1.5% of their mean size) and at most 0.08, and 12 shifts at 6 neutral ones by a mean 0.04 eV (6%) and at most 0.15, at a deep defect in silicon. A cutoff of 600 eV with harder PAW files for the light elements moved 20 shifts by a mean 0.01 eV (0.7%). Like atoms' core levels in the perfect cells differ by up to 0.04 eV, and mostly by under 0.01, so a shift of under 0.1 eV means little. Searching 61 defects again, with three times the random moves, found a lower state at 7 of their 183 stable charges (4%).", "lines": [{"line": "In 3d", "atom": "In1", "which": "the defect's own In", "neighbours_in_r²SCAN": "4 N at 2.09 to 2.19 Å", "Bader_charge_in_r²SCAN_e": 1.57, "against": "the line of In_Ga(0) in the same crystal", "shift_eV": {"r²SCAN": 1.27, "HSE06": 1.29, "PBEsol": 1.24}, "agreement_between_methods": "The three methods agree on the sign. They span 0.05 eV, or 4% of their mean size.", "parts_in_r²SCAN_eV": {"initial_state": 1.28, "screening": -0.01}, "alignment_and_images_included_in_r²SCAN_eV": 1.03, "reference_sites_in_r²SCAN": [{"neighbours": "4 N at 2.10 to 2.11 Å", "Bader_charge_e": 1.55}]}, {"line": "Ga 2p", "atom": "Ga2", "which": "part of the defect itself, on no site of Ga's own or sharing one", "neighbours_in_r²SCAN": "4 N at 1.93 to 2.31 Å and 6 Ga at 2.38 to 2.63 Å", "Bader_charge_in_r²SCAN_e": 1.56, "against": "the line of Ga in the perfect crystal", "shift_eV": {"r²SCAN": 2.7, "HSE06": 2.83, "PBEsol": 2.57}, "agreement_between_methods": "The three methods agree on the sign. They span 0.26 eV, or 10% of their mean size.", "parts_in_r²SCAN_eV": {"initial_state": 2.99, "screening": -0.29}, "alignment_and_images_included_in_r²SCAN_eV": 1.11, "reference_sites_in_r²SCAN": [{"neighbours": "4 N at 1.95 Å", "Bader_charge_e": 1.61}]}, {"line": "N 1s", "atom": "N8", "which": "the N whose bonds the defect changes most, or one of several such, which is on or near a site of its own, 2.1 Å from the nearest part of the defect", "neighbours_in_r²SCAN": "3 Ga at 1.92 to 1.94 Å and 1 In at 2.10 Å", "Bader_charge_in_r²SCAN_e": -1.58, "against": "the line of N in the perfect crystal", "shift_eV": {"r²SCAN": 0.8, "HSE06": 0.82, "PBEsol": 0.81}, "agreement_between_methods": "The three methods agree on the sign. They span 0.02 eV, or 2% of their mean size.", "parts_in_r²SCAN_eV": {"initial_state": 0.88, "screening": -0.08}, "alignment_and_images_included_in_r²SCAN_eV": 1.07, "reference_sites_in_r²SCAN": [{"neighbours": "4 Ga at 1.95 Å", "Bader_charge_e": -1.61}]}], "structure_in_r²SCAN": {"shape": "One In lies on a 4-fold site of Ga, with 4 N at 2.09 to 2.19 Å. One Ga lies between the sites, with 4 N at 1.93 to 2.31 Å and 6 Ga at 2.38 to 2.63 Å. Those two atoms are 4.11 Å apart.", "largest_force_eV_per_Å": 0.02, "triplet_above_the_closed_shell_at_this_structure_and_k_point_eV": 2.82, "nearest_and_most_shifted_atoms": {"columns": "atom, x, y and z (Å from the defect's middle), Bader charge (e), and initial-state shift (eV; Ga 2p, In 3d and N 1s) from its own site in the perfect crystal, or for one of the defect's own atoms from its reference", "rows": ["In1 -1.655 0.958 0.759 +1.57 +1.28", "Ga2 1.655 -0.957 -0.759 +1.56 +2.99", "N3 0.140 -0.081 0.043 -1.64 +1.87", "N4 3.113 -0.009 0.104 -1.64 +1.88", "N5 1.557 -2.697 0.102 -1.64 +1.88", "N6 -1.634 2.931 0.079 -1.58 +0.84", "N7 -3.352 -0.053 0.080 -1.58 +0.84", "N8 -1.624 0.942 2.859 -1.58 +0.88", "N9 3.067 -1.777 -2.394 -1.61 +1.78", "Ga10 3.313 0.171 -2.039 +1.56 +2.01", "Ga11 1.499 -2.960 -2.037 +1.56 +2.00", "Ga12 -0.176 0.100 -2.020 +1.58 +1.90", "Ga13 3.286 -1.906 0.931 +1.58 +1.67", "N14 1.556 0.928 -2.453 -1.60 +1.60", "N15 -0.031 -1.815 -2.453 -1.60 +1.59", "Ga16 -0.150 -1.916 0.887 +1.59 +1.61"]}, "references": {"In_Ga(0)": "One In lies on a 4-fold site of Ga, with 4 N at 2.10 to 2.11 Å."}, "primitive_cell_Å": ["3.1839 0.0000 0.0000", "-1.5920 2.7574 0.0000", "0.0000 0.0000 5.1846"], "supercell_matrix": [[3, -1, 1], [-2, -3, 2], [1, -2, -2]], "nearest_image_Å": 12.6}, "run_times": ["r²SCAN relaxation in VASP, with core levels and a triplet's single point, 2 runs (156 to 157 atoms): 978 to 1,628 s each on 16 vCPUs (AMD EPYC).", "r²SCAN relaxation of the perfect cell in VASP, with core levels (156 atoms): 701 s on 16 vCPUs (AMD EPYC).", "r²SCAN single point in VASP, and its Bader charges in critic2, 3 runs (156 to 157 atoms): 422 to 1,221 s each on 16 vCPUs (AMD EPYC, Intel Xeon).", "r²SCAN single points without a core hole and with each, in VASP, from a semilocal warm-up, 4 runs (156 to 157 atoms): 970 to 3,890 s each on 16 vCPUs (AMD EPYC, Intel Xeon).", "HSE06 single point without a core hole, in VASP, from a semilocal warm-up, 3 runs (156 to 157 atoms): 3,015 to 3,461 s each on 16 vCPUs (AMD EPYC).", "HSE06 single point with a core hole, in VASP, from a semilocal warm-up, 6 runs (156 to 157 atoms): 1,786 to 3,708 s each on 16 vCPUs (AMD EPYC, Intel Xeon).", "PBEsol single points without a core hole and with each, in VASP, from a semilocal warm-up, 4 runs (156 to 157 atoms): 486 to 1,904 s each on 16 vCPUs (AMD EPYC, Intel Xeon).", "PBEsol single point without a core hole, in VASP, from a semilocal warm-up (156 atoms): 181 s on 16 vCPUs (Intel Xeon)."]}